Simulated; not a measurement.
{"formula": "CaMnFeP2", "space_group": "I-4m2", "property": "magnetocrystalline anisotropy and orbital moments", "method": {"name": "r²SCAN with spin–orbit coupling, in the projected form, by second variation, summed by tetrahedra", "program": "dft", "known_error": "On 20 ferromagnetic metals in our tests, given their measured structures and orders, it had the measured easy direction for 16 and the anisotropy constant within a factor of two for 10, but another order can reverse its sign. r²SCAN has no unique form for spins that can tilt. On 60 random magnets with small cells, in the DFT code but with smearing, older PAW data and coarser k-meshes, the spin–orbit part in its multicollinear form, which we trust less, differed from the projected form's by a median of 21%, and had the other sign for 6. In the projected form, second variation came within 10% of self-consistent runs for 56 of the 58 of those that had both."}, "notes": ["In the calculated order, spins are opposed in all of the Fe–Mn pairs at 2.74 Å and in none of the Fe–Fe pairs at 3.87 Å. The real crystal's pattern can be another.", "The anisotropy is for 0 K, and includes the dipolar energy. We haven't tested the orbital moments against measurements.", "The remaining notes are on the crystal's structure and ground state.", "r²SCAN puts the magnetic metals Cr, Fe and Co too low in energy beside many of their compounds, so one that has been made can seem unstable, most of all where that element is among its competing phases.", "r²SCAN can give a metal moments that are too large, or that the real one lacks, and can choose the wrong order."], "caution": "The crystal's structure or ground state is in some doubt; see the notes after the results.", "values": {"anisotropy_constant_MJ_per_m3": 0.36, "anisotropy_energy_meV_per_magnetic_atom": 0.093, "easy_axis": "c", "direction_is_clear_of_the_k_point_error": true, "spin_magnetisation_T": 0.14, "orbital_moments_μB": {"spins along c": {"Mn": 0.01, "Fe": 0.055}, "spins along a": {"Mn": 0.013, "Fe": 0.062}}}, "structure": {"cell": {"a": 3.873, "c": 11.173}, "sites": [["Ca", "2a", 0, 0, 0], ["Mn", "2c", 0, 0.5, 0.25], ["Fe", "2d", 0, 0.5, 0.75], ["P", "4e", 0, 0, 0.3636]], "relaxed_in": "r²SCAN", "starting_structure": "a calculated one from the Open Quantum Materials Database"}, "ground_state": {"method": "r²SCAN", "program": "dft", "energy_above_hull_meV_per_atom": 84, "magnetic_order": "ferrimagnetic", "kind_of_order_is_decided_in_this_method": false}, "notes_on_the_results": {"notes": ["Spin–orbit coupling is added to the collinear state by second variation. In r²SCAN the spin moments within atomic spheres are Mn 3.18, Fe −2.32, P −0.05 μB. The magnetic atoms are taken to be those of Mn and Fe.", "The easy axis is c. Spins at right angles to it, along a, cost 0.093 meV per magnetic atom more, so K = 0.356 MJ/m³, to within about 0.003 from the k-points and how they are summed.", "In meV per magnetic atom, the energy along a less that along c is made of +0.057 from spin–orbit coupling in second variation with smearing, −0.002 from removing the smearing and +0.038 from the dipolar fields between the atoms (without a sample's shape). Half the change in each element's spin–orbit energy is Ca +0.001, Mn +0.057, Fe −0.006, P +0.007. That splits what two elements cause together equally between them, and would add up to the first part if second order were exact.", "Orbital moments are means over a site's atoms, projected on orthogonalised (Löwdin) atomic orbitals, in second variation, and positive where parallel to the atom's spin.", "The anisotropy field 2|K|/M would be 6.5 T and the hardness 4.87, but no field, magnetic hardness or energy product is given as a value where μ₀M is under 0.2 T.", "The dipolar part is summed over the spin density of the run without spin–orbit coupling. It leaves out each atom's field on itself, taking an atom to be all the points that lie nearest to it.", "In its projected form, r²SCAN sees the spin density only along the direction that is being tested, so a tilt of the spins away from that direction has no exchange field.", "The finest k-mesh has 4,096 points. The directions' energies are summed on it by tetrahedra, which have no smearing but converge more slowly with the k-mesh. The density, the spin and orbital moments and the elements' shares have a Gaussian smearing of 0.1 eV. The PAW data and the cutoff, of 561 eV, are the defaults of the DFT code.", "The remaining notes are on the crystal's structure and ground state.", "The magnetic order is undecided, since the lowest states are too close to rank with confidence."]}, "run_times": {"this_property": ["r²SCAN single point (5 atoms, 512 k-points, spin-polarised): 40 s on 4 vCPUs (Intel Xeon).", "NumPy and SciPy, dipolar sum over the spin density: 4 s on 4 vCPUs (Intel Xeon).", "r²SCAN single point with force-theorem magnetic anisotropy, continued from the converged state, 2 runs (5 atoms, 512 k-points, spin-polarised): 68 s and 3.9 min (4,096-point k-mesh for the non-self-consistent bands) on 4 vCPUs (Intel Xeon).", "Together these used 23 vCPU-minutes."]}}